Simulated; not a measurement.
{"formula": "MgO", "crystal": "MgO", "space_group": "Fm-3m", "property": "how much a point defect lowers the lattice thermal conductivity", "of": {"defect": "Er on Mg's site", "site": "4a (0, 0, 0)", "charge": 1, "unpaired_electrons": 0, "guest's_distance_from_that_site_in_r²SCAN_Å": 0.0, "masses_amu": {"Er": 167.3, "Mg": 24.3}, "1e20_per_cm3_as_percent_of_the_atoms": 0.092}, "series": ["Defects on Mg's site in MgO, at a charge of +1, as scatterers of heat", "Er on Mg's site in MgO, at each charge, as a scatterer of heat", "Er on Mg's site in different crystals, at a charge of +1, as a scatterer of heat"], "method": {"programs": "VASP 6.6.1 for the forces, phono3py 4.13 for three-phonon scattering and the Boltzmann equation, FourPhonon 1.3 for four-phonon scattering, and our own scripts for the sum over the three lowest branches, isotope scattering (by Tamura's formula), relaxations, force constants and T-matrix", "steps": ["The defect's spin and starting structure were taken from a separate search of ours in VASP, among several structures. By that search's energies in r²SCAN, set against HSE06's band edges, this is its stable charge for Fermi levels from 0 to 6.29 eV above the valence-band top, in a gap of 6.54 eV.", "It was relaxed in r²SCAN in supercells of 64 and 216 sites, and from r²SCAN's structure in HSE06 and in PBEsol in 64, each at that method's own lattice constants, in a uniform background charge. Since one k-point can distort a defect in the small supercell, r²SCAN relaxed it there with 4 symmetric ones, and the force that one alone then leaves was taken out of the other two methods' relaxations. Its distances and stretching constants are given for the large supercell in r²SCAN, and for the small one in the other two.", "In each of those, force constants were calculated for the guest and its first neighbours, and for any far-moved or spin-bearing atoms and their neighbours, by moves of ±0.02 Å, with symmetry used for equivalent atoms. In r²SCAN's small supercell that was done for the nearest 19 atoms, out to about the second neighbours, and every method takes the outer ones' part from there. HSE06 and PBEsol take the change from the small supercell to the large one from r²SCAN. Further out, to about 8 Å, the change in the force constants comes from the defect's strain and the pure crystal's third-order constants.", "Each phonon's rate of scattering is the T-matrix's, which holds to all orders for one defect in an endless crystal (after Mingo and others, 2010). It's averaged over the defect's orientations, multiplied by the concentration, and added to the phonon's other rates. A rate that is given for a frequency is a weighted mean over the phonons within about 12% of it, each scaled to it as the fourth power (or within about 20% and as the square, for the pure crystal's). So near a sharp resonance it can be far from the rate at that very frequency. Mass and bonds interfere, so their separate parts don't add up to the whole. A resonance here is a frequency at which one scattering channel's phase shift rises through an odd multiple of π/2, where that channel scatters as strongly as it can. It may be sharp or very broad, and is counted only if the shift goes on by at least 0.1π before it falls back. The shifts are found with the crystal's spectrum smoothed over about 0.2% of its highest frequency, so a resonance that needs a sharper feature of that spectrum, such as a flat band's edge, isn't counted. In 200 tests on coarser grids of frequencies and wavevectors, 96% gave the same result within 3%. In the others the lowest resonance moved by up to 60%, or was found on only one grid.", "The pure crystal was relaxed in each method, at 0 K and with no thermal expansion. HSE06's was relaxed in r²SCAN with the hybrid's change in the forces and stress added, as found in a supercell of 64 atoms.", "Its harmonic force constants come from moving each atom by ±0.02 Å, in r²SCAN in a supercell of 216 atoms. HSE06's and PBEsol's are those, plus the method's own difference from r²SCAN in 64 atoms. Each supercell has one k-point, away from Γ, and a cutoff of 420 eV. The dipoles' long-range part has VASP's Born charges in PBEsol, and the electronic permittivity in r²SCAN from our DFT code. It's multiplied by 1.01 in HSE06 and 0.92 in PBEsol, as fitted to their distant force constants.", "Its third- and fourth-order constants were fitted to the forces in small, randomly shaken supercells, in r²SCAN and in PBEsol. HSE06 has no fit of its own. It takes r²SCAN's, with the third order multiplied by 0.98, the ratio of the two methods' cubic forces in one shaken supercell.", "The conductivity is the lattice's alone, with three-phonon, four-phonon and natural isotope scattering, and is a mean over directions unless one is named. Relaxation times were summed over a mesh of 29,791 wavevectors, except in the three lowest branches, which our own script summed over 6,000 distinct ones that crowd towards Γ. There the three- and four-phonon rates are interpolated, with the three-phonon ones near Γ calculated on meshes two and four times as fine. For longer waves than were calculated, both are taken to fall as the square of the frequency. What the full solution of the Boltzmann equation adds to the relaxation times' result was taken from a mesh of 9,261 wavevectors, and the tunnelling between branches was added."], "known_error": "This method missed our pass mark against measurements at 300 K. For 11 impurities that give few free carriers, r²SCAN's added thermal resistivity is typically off by a factor of 1.6, either way, where the mark was 1.5. The worst three are off by 2.5 to 3, and the conductivity itself typically by 22%. Of 21 pairs of their samples that differ clearly, 15 are in the right order. A twelfth impurity gave no result. No oxide is in that check. It's much worse for dopants that give free carriers. For five in Si, 3C-SiC and GaN, the measured added resistivity is typically four times r²SCAN's, and can be far more, probably because the carriers' own scattering is left out. So these values aren't those of a crystal with that many free carriers. The change in the force constants is cut off beyond the nearest atoms, in every method alike. Against r²SCAN's own forces for a frozen sound wave, on ten dopants, that put the bonds' part of the scattering off by about 10% in the middle of the acoustic band, and by a typical factor of 1.5 (2.7 at worst) at the lowest frequencies tested, either way. Against published calculations of 12 defects, r²SCAN's added resistivity is within 40% for nine. For three shallow dopants it's about two to four times smaller than theirs, which we haven't explained."}, "results": {"r²SCAN": {"mean_conductivity_at_300_K_without_free_carriers_W_per_m_K": {"pure": 50.4, "1e17 per cm³": 50.3, "1e18 per cm³": 50.0, "1e19 per cm³": 47.2, "1e20 per cm³": 34.1, "1e21 per cm³": 13.1}, "defects_per_cm3_that_lower_it_by": {"a tenth": 1.8e+19, "half": 2.5e+20}, "with_1e20_defects_per_cm3": {"fall_at_300_K_percent": 32, "added_thermal_resistivity_at_300_K_m_K_per_kW": 9.4, "conductivity_at_300_K_with_part_of_the_scattering_W_per_m_K": {"the change of mass alone": 39.6, "the change of the bonds alone": 42.9}, "other_conductivities_W_per_m_K": {"at 200 K": {"pure": 81.8, "with_defects": 45.3}, "at 400 K": {"pure": 36.0, "with_defects": 27.0}, "at 600 K": {"pure": 22.3, "with_defects": 18.4}, "with boundaries that limit free paths to 20 nm, at 300 K": {"pure": 19.7, "with_defects": 16.1}, "with boundaries that limit free paths to 100 nm, at 300 K": {"pure": 32.9, "with_defects": 23.9}, "with boundaries that limit free paths to 1000 nm, at 300 K": {"pure": 44.2, "with_defects": 29.8}}, "below_which_half_of_the_heat_is_carried_by_relaxation_times_at_300_K": {"frequency_THz": {"pure": 6.9}, "free_path_nm": {"pure": 33}}, "mean_scattering_rates_of_phonons_at_300_K_per_ns": {"2 THz": {"by_the_defects": 4.5, "by_their_mass_alone": 6.8, "by_their_bonds_alone": 0.11, "in_the_pure_crystal": 55}, "3 THz": {"by_the_defects": 57, "by_their_mass_alone": 210, "by_their_bonds_alone": 0.6, "in_the_pure_crystal": 140}, "4 THz": {"by_the_defects": 460, "by_their_mass_alone": 290, "by_their_bonds_alone": 2.3, "in_the_pure_crystal": 300}, "6 THz": {"by_the_defects": 93, "by_their_mass_alone": 51, "by_their_bonds_alone": 13, "in_the_pure_crystal": 330}, "8 THz": {"by_the_defects": 78, "by_their_mass_alone": 27, "by_their_bonds_alone": 65, "in_the_pure_crystal": 370}, "12 THz": {"by_the_defects": 180, "by_their_mass_alone": 22, "by_their_bonds_alone": 170, "in_the_pure_crystal": 540}}}, "lowest_resonance": {"frequency_THz": 4.0}, "the_guest's_neighbours": [{"to": "6 O", "distance_Å": 2.17, "stretching_constant_eV_per_Å2": 6.4}], "Mg's_neighbours_in_the_pure_crystal": [{"to": "6 O", "distance_Å": 2.1, "stretching_constant_eV_per_Å2": 1.4}], "principal_stiffnesses_against_moving_that_atom_alone_eV_per_Å2": {"Er": [23.6, 23.6, 23.6], "Mg in the pure crystal": [12.3, 12.3, 12.3]}}, "HSE06": {"mean_conductivity_at_300_K_without_free_carriers_W_per_m_K": {"pure": 51.2, "1e17 per cm³": 51.2, "1e18 per cm³": 50.8, "1e19 per cm³": 47.8, "1e20 per cm³": 34.1, "1e21 per cm³": 12.9}, "defects_per_cm3_that_lower_it_by": {"a tenth": 1.7e+19, "half": 2.4e+20}, "with_1e20_defects_per_cm3": {"fall_at_300_K_percent": 33, "added_thermal_resistivity_at_300_K_m_K_per_kW": 9.8, "conductivity_at_300_K_with_part_of_the_scattering_W_per_m_K": {"the change of mass alone": 40.0, "the change of the bonds alone": 43.4}, "other_conductivities_W_per_m_K": {"at 200 K": {"pure": 83.3, "with_defects": 45.1}, "at 400 K": {"pure": 36.7, "with_defects": 27.1}, "at 600 K": {"pure": 22.6, "with_defects": 18.5}, "with boundaries that limit free paths to 20 nm, at 300 K": {"pure": 19.8, "with_defects": 16.0}, "with boundaries that limit free paths to 100 nm, at 300 K": {"pure": 33.2, "with_defects": 23.7}, "with boundaries that limit free paths to 1000 nm, at 300 K": {"pure": 44.8, "with_defects": 29.6}}, "below_which_half_of_the_heat_is_carried_by_relaxation_times_at_300_K": {"frequency_THz": {"pure": 6.8}, "free_path_nm": {"pure": 34}}, "mean_scattering_rates_of_phonons_at_300_K_per_ns": {"2 THz": {"by_the_defects": 4.6, "by_their_mass_alone": 7.0, "by_their_bonds_alone": 0.054, "in_the_pure_crystal": 53}, "3 THz": {"by_the_defects": 59, "by_their_mass_alone": 220, "by_their_bonds_alone": 0.44, "in_the_pure_crystal": 130}, "4 THz": {"by_the_defects": 460, "by_their_mass_alone": 280, "by_their_bonds_alone": 2.0, "in_the_pure_crystal": 290}, "6 THz": {"by_the_defects": 95, "by_their_mass_alone": 50, "by_their_bonds_alone": 13, "in_the_pure_crystal": 330}, "8 THz": {"by_the_defects": 84, "by_their_mass_alone": 27, "by_their_bonds_alone": 70, "in_the_pure_crystal": 370}, "12 THz": {"by_the_defects": 180, "by_their_mass_alone": 22, "by_their_bonds_alone": 180, "in_the_pure_crystal": 540}}}, "lowest_resonance": {"frequency_THz": 4.0}, "the_guest's_neighbours": [{"to": "6 O", "distance_Å": 2.17, "stretching_constant_eV_per_Å2": 6.3}], "Mg's_neighbours_in_the_pure_crystal": [{"to": "6 O", "distance_Å": 2.1, "stretching_constant_eV_per_Å2": 1.3}], "principal_stiffnesses_against_moving_that_atom_alone_eV_per_Å2": {"Er": [23.8, 23.8, 23.8], "Mg in the pure crystal": [12.3, 12.3, 12.3]}}, "PBEsol": {"mean_conductivity_at_300_K_without_free_carriers_W_per_m_K": {"pure": 50.5, "1e17 per cm³": 50.5, "1e18 per cm³": 50.2, "1e19 per cm³": 47.2, "1e20 per cm³": 33.7, "1e21 per cm³": 12.5}, "defects_per_cm3_that_lower_it_by": {"a tenth": 1.7e+19, "half": 2.3e+20}, "with_1e20_defects_per_cm3": {"fall_at_300_K_percent": 33, "added_thermal_resistivity_at_300_K_m_K_per_kW": 9.9, "conductivity_at_300_K_with_part_of_the_scattering_W_per_m_K": {"the change of mass alone": 39.6, "the change of the bonds alone": 42.5}, "other_conductivities_W_per_m_K": {"at 200 K": {"pure": 81.1, "with_defects": 44.0}, "at 400 K": {"pure": 36.2, "with_defects": 26.7}, "at 600 K": {"pure": 22.3, "with_defects": 18.3}, "with boundaries that limit free paths to 20 nm, at 300 K": {"pure": 20.0, "with_defects": 16.2}, "with boundaries that limit free paths to 100 nm, at 300 K": {"pure": 33.5, "with_defects": 23.9}, "with boundaries that limit free paths to 1000 nm, at 300 K": {"pure": 44.8, "with_defects": 29.6}}, "below_which_half_of_the_heat_is_carried_by_relaxation_times_at_300_K": {"frequency_THz": {"pure": 6.9}, "free_path_nm": {"pure": 30}}, "mean_scattering_rates_of_phonons_at_300_K_per_ns": {"2 THz": {"by_the_defects": 5.2, "by_their_mass_alone": 7.9, "by_their_bonds_alone": 0.066, "in_the_pure_crystal": 55}, "3 THz": {"by_the_defects": 76, "by_their_mass_alone": 270, "by_their_bonds_alone": 0.48, "in_the_pure_crystal": 150}, "4 THz": {"by_the_defects": 440, "by_their_mass_alone": 240, "by_their_bonds_alone": 2.0, "in_the_pure_crystal": 290}, "6 THz": {"by_the_defects": 88, "by_their_mass_alone": 48, "by_their_bonds_alone": 13, "in_the_pure_crystal": 310}, "8 THz": {"by_the_defects": 83, "by_their_mass_alone": 25, "by_their_bonds_alone": 74, "in_the_pure_crystal": 350}, "12 THz": {"by_the_defects": 180, "by_their_mass_alone": 20, "by_their_bonds_alone": 180, "in_the_pure_crystal": 550}}}, "lowest_resonance": {"frequency_THz": 3.9}, "the_guest's_neighbours": [{"to": "6 O", "distance_Å": 2.17, "stretching_constant_eV_per_Å2": 6.2}], "Mg's_neighbours_in_the_pure_crystal": [{"to": "6 O", "distance_Å": 2.1, "stretching_constant_eV_per_Å2": 1.3}], "principal_stiffnesses_against_moving_that_atom_alone_eV_per_Å2": {"Er": [22.8, 22.8, 22.8], "Mg in the pure crystal": [11.8, 11.8, 11.8]}}}, "agreement": "At 300 K, 1e20 of these defects per cm³ lower the mean conductivity by 32% in r²SCAN, 33% in HSE06 and 33% in PBEsol. So the methods agree closely on the added resistivity, whose largest value is 1.05 times the smallest. Beside that of the Mg that it replaces, the guest's mean stiffness is 92% higher in r²SCAN, 94% higher in HSE06 and 93% higher in PBEsol. In r²SCAN and HSE06 the change of mass alone scatters more than that of the bonds; in PBEsol the changes of mass and of the bonds scatter about equally. The lowest resonance is at 4.0 THz in r²SCAN, 4.0 THz in HSE06 and 3.9 THz in PBEsol.", "structure": {"host": {"cell_in_Å": {"r²SCAN": {"a": 4.193}, "HSE06": {"a": 4.197}, "PBEsol": {"a": 4.208}}, "sites_in_r²SCAN": [["Mg", "4a", 0.0, 0.0, 0.0], ["O", "4b", 0.5, 0.5, 0.5]], "starting_structure": "a measured one from the Crystallography Open Database"}, "the_guest's_place_in_r²SCAN_as_fractions_of_the_cell": [0.0, 0.0, 0.0], "nearby_atoms_in_r²SCAN_in_Å_from_the_guest_with_x_along_a_and_y_in_the_plane_of_a_and_b": [["Er", 0.0, 0.0, 0.0], ["O", 0.0, 0.0, 2.17], ["O", 0.0, 2.17, 0.0], ["O", -2.17, 0.0, 0.0], ["O", 2.17, 0.0, 0.0], ["O", 0.0, -2.17, 0.0], ["O", 0.0, 0.0, -2.17], ["Mg", 2.15, 2.15, 0.0], ["Mg", -2.15, -2.15, 0.0], ["Mg", -2.15, 0.0, -2.15], ["Mg", 0.0, 2.15, -2.15], ["Mg", 2.15, 0.0, 2.15], ["Mg", 0.0, -2.15, 2.15], ["Mg", 2.15, -2.15, 0.0], ["Mg", 0.0, -2.15, -2.15], ["Mg", 2.15, 0.0, -2.15], ["Mg", -2.15, 2.15, 0.0], ["Mg", -2.15, 0.0, 2.15], ["Mg", 0.0, 2.15, 2.15]]}, "notes": {"on all the methods": ["These values are for this defect alone, spread at random, with no clusters or precipitates. The higher concentrations may be far more than the crystal can dissolve.", "A charged defect comes with free carriers or with other defects that balance its charge, and their own scattering is left out, as is any heat that carriers conduct. For a shallow dopant, the free carriers can scatter more than the dopant does.", "The charge's pull on the ions is included only within the supercell. In 16 tests in r²SCAN, carrying it on to 11 Å by Coulomb's law typically raised the added resistivity by about 10% (from −4 to +21%), so it's probably a little low here, unless other charges screen that pull. The rates at the lowest frequencies typically rose by half, and at most nearly threefold, while some others fell. In 56 more tests it moved the lowest resonance by over 10% in about a tenth, and at most by a factor of two.", "The 4f electrons of Er are held in the core, as many as Er³⁺ has.", "Spin–orbit coupling is left out.", "In r²SCAN, the added resistivity at 1e20 per cm³ changes by 0.75% without the finest mesh of wavevectors, by relaxation times, and by 2.2% if the second neighbours' own force constants come from the strain alone.", "The pure crystal's own force constants and scattering rates were calculated once beforehand, in 138 core-hours, which the runs below leave out.", "VASP prints its BRMIX warning once in a charged cell's first, rough run, since that starts from neutral atoms' density. That one is harmless."]}, "run_times": ["r²SCAN relaxation in VASP, 2 runs (64 to 216 atoms): 325 to 1,083 s each on 32 vCPUs (AMD EPYC).", "r²SCAN relaxation in VASP (64 atoms): 39 s on 16 vCPUs (Intel Xeon).", "r²SCAN force constants in VASP (64 atoms): 675 s on 16 vCPUs (AMD EPYC).", "the change in the force constants, and the supercell's stability, 4 runs: 1 to 3 s each on 4 vCPUs (AMD EPYC, Intel Xeon).", "r²SCAN force constants in VASP (216 atoms): 2,585 s on 32 vCPUs (AMD EPYC).", "the T-matrix, and the Boltzmann equation in phono3py, 3 runs: 281 to 517 s each on 16 vCPUs (AMD EPYC, Intel Xeon).", "the scattering's phase shifts, for any resonances, 3 runs: 62 to 75 s each on 16 vCPUs (Intel Xeon).", "HSE06 relaxation in VASP (64 atoms): 1,229 s on 16 vCPUs (AMD EPYC).", "HSE06 force constants in VASP (64 atoms): 3,034 s on 16 vCPUs (AMD EPYC).", "PBEsol relaxation in VASP (64 atoms): 58 s on 16 vCPUs (AMD EPYC).", "PBEsol force constants in VASP (64 atoms): 261 s on 16 vCPUs (AMD EPYC)."]}